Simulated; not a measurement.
{"material": "amorphous SiO₂/largely crystalline HfO₂ with an oxide layer of 50% Pm and 50% Zr, at 3.6×10¹⁴ cations/cm²", "family": "thinner and thicker dipole layers between amorphous silica and largely crystalline hafnia", "design": {"dopant": "Pm", "codopant": "Zr", "share": 50, "cations": 4}, "added_cations_1e14_per_cm2": {"Pm": 1.81, "Zr": 1.81}, "method": "Learned potentials made this structure. NEP89 quenched the two films, and PET-MAD relaxed them, and then, with every mass set to 25 u, melted the middle of the stack at 5000 K, held it at 3200 K for 4.5 ps, cooled it to 1400 K in 9 ps and then to 100 K, and relaxed it. r²SCAN in our DFT code at 500 eV (PAW, Γ point, dipole correction) then relaxed it for up to 12 steps, towards 0.12 eV/Å. Atoms tagged 0 stayed where the potentials put them, and those tagged 2 moved as one body. The undoped stacks' and crystalline oxides' values were calculated beforehand in our DFT code, with the same PAW files. A threshold shift is the vacuum step of a blank, which is the same stack with a layer of HfO₂, less this stack's. The learned potential is poor for open 4f shells, so it melted La in place of Pm, and only the DFT relaxation tells the two apart. There Pm is trivalent, with its 4f electrons held in the core, so their levels are left out of the gap. The blank's layer has as many cations as this one. What HSE06 adds to the blank is taken from a blank with eight. No cell was tested for whether bonds still join the silica to the hafnia.", "check_against_measurements": "At this dose the method failed its check. With La, Al and Y, mean shifts from the blank were 0.165 V off, where predicting no shift gives 0.166, though the three came out in the measured order. From the stack with no layer, which wasn't the check's zero, they were 0.05 V off. The measured values were interpolated or scaled from other doses, and the other elements and quantities are unchecked at this one. No measured shift was compared for Pm. No measured shift was compared for Zr.", "limits": "There is no silicon channel, gate metal or fixed charge, and the layer was put at the interface by hand. The potentials have no explicit long-range electrostatics. PET-MAD's energies favour large dipoles more than r²SCAN's do, so it probably exaggerates differences between layers. The slab's free faces can set its gap. The melt's height is fixed by an assumed volume for each oxide, which the added thickness mostly repeats.", "note": "This is one small glass. Its step scatters from glass to glass by 0.6 to 1.2 V, depending on the layer, so only the mean of many is a prediction. A state's shares are as our DFT code divides it among the atoms, and another division would give other shares.", "caution": "Some of these results are doubtful; see the notes after them.", "zero_of_the_shifts": "The blank only adds HfO₂ to HfO₂, which should shift nothing, yet its vacuum step lies 0.21 ± 0.05 V from that of the stack with no layer, for an unknown cause. So the zero of these shifts is unsure by about that much, and those from the blank were mostly more negative than the measured ones.", "threshold_shift_of_all_cells_V": {"mean": -0.258, "standard_error": 0.069, "cells": 127, "mean_from_the_stack_with_no_layer": -0.045}, "r2SCAN": {"vacuum_step_hafnia_less_silica_eV": -1.602, "slab_gap_eV": 4.119, "highest_filled_state_shares": {"O": 0.94, "Si": 0.02, "Hf": 0.02, "Zr": 0.0, "Pm": 0.01}, "lowest_empty_state_shares": {"O": 0.41, "Si": 0.0, "Hf": 0.55, "Zr": 0.03, "Pm": 0.0}, "threshold_shift_V": 0.615, "largest_force_left_eV_per_angstrom": 0.07, "dopants": {"Pm": {"effective_coordination_number": 6.12, "oxygen_bond_angstrom": 2.417, "share_of_its_oxygens_on_Si": 0.29, "share_of_its_oxygens_on_Hf": 0.79}, "Zr": {"effective_coordination_number": 4.45, "oxygen_bond_angstrom": 2.026, "share_of_its_oxygens_on_Si": 0.56, "share_of_its_oxygens_on_Hf": 0.56}}, "Si_O_Si_bridges": 44, "oxygens_on_one_Si": 8, "O_O_bonds": 0}, "structure_from_the_learned_potentials": {"cell_angstrom": [10.5, 10.5, 28.0], "elements": "O O Si O O O O O O Si Si O Si Si Si O O O Si O O O Si O O O Si Si O O Si O O O Si O Si O O Si O O O O O Si O Si O Si Si O O Si Si Si O O O O O Si O O O O Si Si O O O O Hf Hf O Hf O O Hf O Hf O O Hf Hf O Hf O Hf O O O O O O Hf O O O O O Hf O Hf O O Hf Hf O O Hf O O O O O O O O O Hf O O O O Hf O O Hf Hf Hf O O Hf O Hf Hf O O O O O Hf O Zr O Pm O Zr O O Pm O O O", "tags": "10000100011111010100010000011110100100011101110110011100100100010010101011121212111122212122221111112211112121212221212212112212111122222222112211111111111", "positions_angstrom": [[5.191, 4.328, 10.228], [2.27, 1.735, 8.422], [4.449, 5.534, 6.224], [8.019, 7.15, 5.232], [8.524, 3.012, 6.456], [10.083, 5.378, 10.411], [5.318, 6.712, 5.483], [0.569, 9.319, 8.672], [6.514, 10.289, 7.722], [2.965, 0.777, 9.547], [1.786, 7.726, 12.197], [5.84, 9.09, 9.796], [9.774, 1.282, 13.896], [1.019, 10.497, 11.883], [6.81, 8.898, 8.539], [6.914, 0.823, 10.966], [5.598, 1.404, 5.859], [8.343, 8.982, 9.147], [6.651, 0.181, 6.124], [6.735, 7.722, 7.429], [9.37, 0.597, 7.875], [0.607, 1.136, 12.96], [8.494, 4.187, 7.569], [1.124, 5.967, 8.347], [9.398, 8.479, 6.922], [2.342, 7.92, 7.2], [1.857, 1.486, 6.834], [9.758, 3.754, 10.216], [4.49, 1.045, 10.028], [1.385, 4.33, 13.058], [7.462, 2.136, 11.773], [7.057, 4.287, 8.269], [3.306, 2.999, 11.633], [2.818, 5.676, 6.13], [5.484, 4.293, 8.614], [1.891, 0.674, 10.733], [4.62, 2.615, 6.357], [8.17, 0.663, 5.687], [8.886, 5.684, 7.152], [4.767, 3.76, 11.717], [3.016, 6.058, 15.12], [4.492, 4.835, 12.928], [1.88, 10.378, 6.602], [2.184, 4.987, 10.57], [8.413, 1.664, 13.022], [1.065, 5.973, 9.958], [4.791, 5.529, 7.819], [1.844, 3.771, 11.618], [4.848, 9.817, 11.962], [1.972, 9.331, 7.835], [1.638, 6.504, 6.881], [8.392, 3.178, 10.903], [1.949, 9.308, 12.512], [3.937, 6.111, 13.779], [9.27, 1.555, 6.552], [6.573, 7.714, 5.81], [1.433, 7.415, 10.624], [0.367, 1.914, 6.275], [4.869, 4.063, 5.624], [7.833, 1.414, 15.798], [4.868, 2.918, 7.958], [9.285, 6.987, 6.27], [3.149, 9.836, 8.827], [6.084, 2.917, 12.251], [9.59, 3.572, 8.597], [6.321, 9.27, 5.337], [5.535, 10.458, 10.671], [9.541, 9.507, 8.178], [3.188, 7.088, 12.698], [3.066, 2.214, 6.037], [0.559, 3.03, 10.874], [0.346, 6.641, 5.879], [4.948, 5.158, 18.342], [8.617, 5.173, 18.527], [9.756, 6.826, 19.111], [3.128, 0.761, 21.231], [8.256, 6.532, 17.068], [8.378, 9.852, 20.752], [4.647, 8.775, 18.765], [6.627, 7.447, 22.766], [8.523, 8.588, 19.048], [8.51, 9.47, 17.248], [10.197, 3.902, 18.702], [6.931, 3.276, 15.784], [10.128, 6.008, 21.242], [3.124, 4.634, 22.716], [8.381, 3.344, 22.339], [1.548, 4.903, 16.983], [4.879, 8.595, 22.337], [2.558, 8.53, 18.262], [1.379, 7.124, 20.95], [4.877, 1.879, 20.946], [4.878, 7.126, 20.948], [3.126, 9.884, 22.699], [9.004, 7.344, 14.6], [9.865, 8.766, 15.941], [10.126, 9.728, 11.526], [0.638, 10.112, 16.693], [2.982, 5.719, 18.995], [0.772, 7.382, 16.213], [10.126, 7.446, 22.765], [3.128, 6.007, 21.242], [5.574, 0.081, 14.423], [1.716, 3.84, 18.639], [9.532, 10.072, 14.294], [5.817, 4.949, 16.485], [6.627, 6.011, 21.24], [4.889, 1.571, 18.349], [10.132, 2.194, 22.759], [6.62, 8.382, 19.069], [8.378, 8.598, 22.337], [5.308, 6.908, 14.192], [8.383, 4.603, 20.76], [1.382, 1.878, 20.94], [1.374, 9.85, 20.752], [6.579, 1.058, 19.139], [6.63, 9.89, 22.709], [5.464, 2.014, 16.508], [4.884, 9.851, 20.753], [10.133, 4.636, 22.717], [1.487, 10.336, 18.48], [3.128, 2.191, 22.766], [6.69, 5.588, 19.176], [6.807, 8.56, 15.365], [4.874, 4.6, 20.76], [4.878, 3.343, 22.341], [1.447, 1.917, 18.059], [6.629, 4.637, 22.711], [7.095, 6.484, 15.478], [6.528, 10.44, 16.079], [2.468, 6.73, 17.076], [7.978, 3.587, 17.383], [8.377, 7.127, 20.948], [10.13, 0.759, 21.233], [6.628, 2.197, 22.762], [1.378, 8.594, 22.337], [6.628, 0.761, 21.234], [3.131, 7.444, 22.768], [10.128, 9.888, 22.708], [8.38, 1.878, 20.946], [4.564, 7.066, 17.585], [5.009, 10.095, 17.395], [1.381, 3.343, 22.338], [1.378, 4.599, 20.757], [5.685, 8.864, 13.47], [10.09, 0.107, 19.157], [9.61, 1.792, 17.375], [0.459, 7.209, 13.001], [9.237, 8.516, 12.844], [3.347, 0.454, 19.154], [7.809, 4.771, 14.692], [0.259, 5.29, 14.696], [7.35, 8.452, 12.475], [10.124, 2.335, 15.051], [3.938, 3.376, 18.454]]}, "structure_after_r2SCAN": {"cell_angstrom": [10.5, 10.5, 28.0], "elements": "O O Si O O O O O O Si Si O Si Si Si O O O Si O O O Si O O O Si Si O O Si O O O Si O Si O O Si O O O O O Si O Si O Si Si O O Si Si Si O O O O O Si O O O O Si Si O O O O Hf Hf O Hf O O Hf O Hf O O Hf Hf O Hf O Hf O O O O O O Hf O O O O O Hf O Hf O O Hf Hf O O Hf O O O O O O O O O Hf O O O O Hf O O Hf Hf Hf O O Hf O Hf Hf O O O O O Hf O Zr O Pm O Zr O O Pm O O O", "tags": "10000100011111010100010000011110100100011101110110011100100100010010101011121212111122212122221111112211112121212221212212112212111122222222112211111111111", "positions_angstrom": [[5.194, 4.314, 10.225], [2.27, 1.735, 8.422], [4.449, 5.534, 6.224], [8.019, 7.15, 5.232], [8.524, 3.012, 6.456], [10.097, 5.363, 10.419], [5.318, 6.712, 5.483], [0.569, 9.319, 8.672], [6.514, 10.289, 7.722], [2.973, 0.778, 9.537], [1.822, 7.692, 12.162], [5.818, 9.069, 9.776], [9.724, 1.168, 13.809], [1.022, 10.429, 11.824], [6.81, 8.898, 8.539], [6.918, 0.809, 10.887], [5.598, 1.404, 5.859], [8.341, 8.982, 9.145], [6.651, 0.181, 6.124], [6.735, 7.722, 7.429], [9.37, 0.597, 7.875], [0.554, 1.053, 12.882], [8.494, 4.187, 7.569], [1.124, 5.967, 8.347], [9.398, 8.479, 6.922], [2.342, 7.92, 7.2], [1.857, 1.486, 6.834], [9.759, 3.741, 10.21], [4.5, 1.054, 9.997], [1.355, 4.291, 13.007], [7.448, 2.111, 11.712], [7.057, 4.287, 8.269], [3.298, 2.956, 11.615], [2.818, 5.676, 6.13], [5.484, 4.293, 8.614], [1.904, 0.658, 10.72], [4.62, 2.615, 6.357], [8.17, 0.663, 5.687], [8.886, 5.684, 7.152], [4.752, 3.717, 11.694], [2.944, 6.003, 15.027], [4.495, 4.785, 12.915], [1.88, 10.378, 6.602], [2.195, 4.93, 10.533], [8.37, 1.622, 12.964], [1.086, 5.941, 9.951], [4.791, 5.529, 7.819], [1.833, 3.727, 11.593], [4.837, 9.822, 11.926], [1.972, 9.331, 7.835], [1.638, 6.504, 6.881], [8.379, 3.18, 10.886], [1.971, 9.272, 12.474], [3.927, 6.066, 13.74], [9.27, 1.555, 6.552], [6.573, 7.714, 5.81], [1.484, 7.38, 10.592], [0.367, 1.914, 6.275], [4.869, 4.063, 5.624], [7.819, 1.271, 15.665], [4.868, 2.918, 7.958], [9.285, 6.987, 6.27], [3.149, 9.836, 8.827], [6.071, 2.871, 12.235], [9.59, 3.572, 8.597], [6.321, 9.27, 5.337], [5.528, 10.451, 10.631], [9.541, 9.507, 8.178], [3.243, 7.074, 12.649], [3.066, 2.214, 6.037], [0.554, 2.989, 10.833], [0.346, 6.641, 5.879], [4.849, 5.081, 18.06], [8.534, 4.858, 18.403], [9.725, 6.397, 18.945], [3.009, 0.594, 20.988], [8.104, 6.621, 17.078], [8.259, 9.686, 20.51], [4.396, 8.72, 18.54], [6.508, 7.28, 22.523], [8.2, 8.084, 18.721], [8.398, 9.401, 17.242], [10.09, 3.579, 18.549], [6.924, 3.122, 15.53], [10.009, 5.841, 21.0], [3.005, 4.467, 22.473], [8.262, 3.177, 22.096], [1.276, 4.828, 16.768], [4.76, 8.428, 22.094], [2.365, 8.432, 18.034], [1.26, 6.958, 20.707], [4.758, 1.712, 20.703], [4.759, 6.96, 20.705], [3.007, 9.718, 22.456], [8.95, 7.173, 14.411], [9.64, 8.669, 15.803], [10.157, 9.627, 11.422], [0.418, 10.026, 16.496], [2.833, 5.578, 18.749], [0.588, 7.309, 16.046], [10.007, 7.28, 22.522], [3.009, 5.841, 21.0], [5.654, -0.026, 14.349], [1.608, 3.716, 18.375], [9.445, 9.954, 14.129], [5.809, 4.844, 16.259], [6.508, 5.844, 20.997], [4.736, 1.472, 18.083], [10.013, 2.027, 22.516], [6.34, 8.193, 18.864], [8.259, 8.431, 22.095], [5.311, 6.85, 14.174], [8.264, 4.436, 20.517], [1.263, 1.711, 20.698], [1.254, 9.683, 20.509], [6.409, 0.935, 18.864], [6.511, 9.723, 22.466], [5.454, 1.934, 16.306], [4.764, 9.684, 20.51], [10.014, 4.47, 22.474], [1.345, 10.305, 18.229], [3.009, 2.024, 22.523], [6.593, 5.428, 18.937], [6.958, 8.483, 15.256], [4.755, 4.434, 20.517], [4.758, 3.177, 22.098], [1.466, 1.827, 17.7], [6.51, 4.47, 22.468], [7.084, 6.382, 15.341], [6.538, 10.319, 16.052], [2.283, 6.645, 16.927], [7.944, 3.432, 17.136], [8.258, 6.96, 20.706], [10.011, 0.592, 20.99], [6.509, 2.03, 22.519], [1.259, 8.427, 22.094], [6.509, 0.594, 20.991], [3.012, 7.278, 22.526], [10.008, 9.721, 22.465], [8.26, 1.711, 20.703], [4.392, 6.97, 17.374], [4.842, 9.979, 17.137], [1.262, 3.176, 22.096], [1.259, 4.432, 20.515], [5.7, 8.807, 13.366], [10.076, 0.294, 18.953], [9.575, 1.694, 17.164], [0.504, 7.15, 12.952], [9.223, 8.398, 12.676], [3.247, 0.284, 18.919], [7.93, 4.701, 14.621], [0.183, 5.322, 14.565], [7.331, 8.381, 12.333], [10.084, 2.208, 14.963], [3.839, 3.307, 18.166]]}, "notes_on_the_results": {"known_limit": "Where our DFT code holds a lanthanide's 4f shell in the core, it uses pslibrary's PAW files with an added f projector. That projector was set by agreement with VASP, so a repeat in VASP isn't wholly independent. "}, "run_times": ["melt and quench of 2 cells with the learned potential PET-MAD, 64 runs (155 atoms): 2,363 to 4,359 s each on 4 vCPUs (AMD EPYC, Intel Xeon).", "r²SCAN relaxation in our DFT code, 127 runs (155 atoms): 109 to 729 s each on 16 vCPUs (AMD EPYC, Intel Xeon).", "HSE06 single point in our DFT code, 4 runs (155 atoms): 402 to 594 s each on 16 vCPUs (AMD EPYC)."]}